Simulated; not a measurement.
{"formula": "La2O(CN2)2", "space_group": "C2/c", "property": "orbital make-up of the electronic states", "method": {"name": "r²SCAN, with Löwdin's projections of the states", "program": "our DFT code", "known_error": "In our tests on 61 crystals, our DFT code and VASP agreed within 0.05 eV on a centre and 1 point on a share nine times in ten, but another choice of orbitals often changes a share by 10 to 60% of itself, and typically moves a centre by 0.1 eV, or by 0.3 for an early metal's d and 0.7 for a metal's p."}, "notes": ["Our DFT code projects the states on free atoms' orbitals, made orthogonal by Löwdin's method, and our own script averages over energy, so counts and shares are approximate.", "A shell's centre is the mean energy of the middle 80% of its filled states, over all its element's atoms, and its marks are the means around their 10% and 90% points. Its count includes its share of the bonds, so a formally empty shell has one too.", "What a shell has below the lowest energy that is counted, as in the 2s bands of N, O and F, is left out, so its count can be short.", "Energies are from the valence-band top, and states are counted down to −12 eV. A shell may have gaps between its marks, so its centre is a mean and needn't be a level. Weight in a distant band can pull a mark far out, and the centre too.", "The shares of the highest filled and the lowest empty state are means over any states that are degenerate with them. Those within 0.3 eV can differ, since a flatter band nearby can outweigh that state.", "The rest of the states lies in shells that aren't named, such as most elements' outer s, or in no orbital, as between the atoms. Most metals' empty p shells aren't projected on, so their neighbours' counts and shares take in part of that weight.", "The d shell of La is wide enough to take in part of the neighbours' states, so its weight in the filled states can be too high.", "The f shell of La is empty in the free atom, so its count is mixed in from other states, and its weight in the filled states depends much on the projection.", "r²SCAN puts the empty f levels of La too low, so their share of the lowest empty states can be too high.", "The remaining notes are on the crystal's structure and ground state.", "The gap in r²SCAN is typically 20 to 30% too narrow, by our tests."], "structure": {"cell": {"a": 13.54, "b": 6.261, "c": 6.108, "beta": 104.75}, "sites": [["La", "8f", 0.1006, 0.2145, 0.0753], ["C", "8f", 0.1526, 0.2737, 0.6116], ["O", "4e", 0, 0.974, 0.25], ["N", "8f", 0.0922, 0.3823, 0.4704], ["N", "8f", 0.2084, 0.1583, 0.7524]], "relaxed_in": "r²SCAN", "starting_structure": "a measured one from the Crystallography Open Database"}, "values": {"filled_shells": {"La 5d": {"electrons_per_atom": 1.2, "centre_eV": -2.98, "lower_mark_eV": -5.6, "upper_mark_eV": -0.8}, "La 4f": {"electrons_per_atom": 0.2, "centre_eV": -1.8, "lower_mark_eV": -4.7, "upper_mark_eV": -0.4}, "C 2p": {"electrons_per_atom": 1.9, "centre_eV": -4.74, "lower_mark_eV": -5.5, "upper_mark_eV": -3.8}, "O 2p": {"electrons_per_atom": 4.8, "centre_eV": -1.84, "lower_mark_eV": -2.5, "upper_mark_eV": -0.8}, "N 2p": {"electrons_per_atom": 3.8, "centre_eV": -2.92, "lower_mark_eV": -5.5, "upper_mark_eV": -0.4}}, "shares_within_0.3_eV_of_the_valence_band_top_percent": {"N 2p": 83, "O 2p": 8, "La 5d": 2, "La 4f": 2, "the rest": 4}, "shares_within_0.3_eV_of_the_conduction_band_bottom_percent": {"La 5d": 49, "La 4f": 27, "C 2p": 10, "N 2p": 9, "O 2p": 1, "the rest": 3}, "shares_of_the_highest_filled_state_percent": {"N 2p": 84, "O 2p": 8, "La 5d": 2, "La 4f": 2, "the rest": 4}, "shares_of_the_lowest_empty_state_percent": {"La 5d": 57, "La 4f": 18, "C 2p": 11, "N 2p": 9, "O 2p": 1, "the rest": 4}}, "ground_state": {"method": "r²SCAN", "program": "our DFT code", "energy_above_hull_meV_per_atom": 0, "magnetic_order": "none"}, "run_times": {"this_property": ["Our DFT code, r²SCAN single point with density of states (18 atoms, 5×5×5 k-mesh, 10×10×10 k-mesh for the density of states): 33 s on 16 vCPUs (AMD EPYC)."]}}